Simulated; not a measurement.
{"formula": "MgFeVMo3O14", "space_group": "P2_1", "property": "band gap", "method": {"name": "HSE06, without phonons or spin–orbit coupling", "program": "dft", "known_error": "In our tests on 44 magnetic insulators of 3d metals, HSE06 missed the measured gap, mostly an edge of absorption, by 0.7 eV on average, and was usually too wide."}, "notes": ["Excitations within a partly filled d shell can absorb light far below this gap.", "Coordinates of k are in the reciprocal axes of the conventional cell.", "The remaining notes are on the crystal's structure and ground state.", "r²SCAN+U can choose the wrong magnetic order, or give one to a crystal that really has none."], "values": {"band_gap_eV": 3.71, "gap_type": "indirect", "valence_top_at": "zone-boundary point k = (0, 0.5, 0)", "conduction_bottom_at": "zone-boundary point k = (0.5, 0, 0)", "least_direct_gap_eV": 3.75, "least_direct_gap_at": "zone-boundary point k = (0.5, 0, 0)", "sizes_of_the_largest_moments_within_atomic_spheres_μB": {"Fe": 4.02, "O": 0.1}}, "structure": {"cell": {"a": 8.323, "b": 8.997, "c": 8.534, "beta": 112.7}, "sites": [["Mg", "2a", 0.25, 0.0021, 0.4305], ["Fe", "2a", 0.2361, 0.0052, 0.0573], ["V", "2a", 0.1171, 0.6456, 0.9025], ["Mo", "2a", 0.0461, 0.627, 0.365], ["Mo", "2a", 0.3853, 0.3629, 0.6004], ["Mo", "2a", 0.4478, 0.3864, 0.1384], ["O", "2a", 0.0565, 0.0961, 0.8541], ["O", "2a", 0.1023, 0.086, 0.5463], ["O", "2a", 0.0964, 0.0754, 0.1888], ["O", "2a", 0.1163, 0.8088, 0.4001], ["O", "2a", 0.1268, 0.8112, 0.0018], ["O", "2a", 0.1899, 0.667, 0.7548], ["O", "2a", 0.2355, 0.4971, 0.4439], ["O", "2a", 0.262, 0.5124, 0.0582], ["O", "2a", 0.3048, 0.3281, 0.7513], ["O", "2a", 0.3757, 0.2015, 0.1019], ["O", "2a", 0.3879, 0.1974, 0.4989], ["O", "2a", 0.3972, 0.9339, 0.2929], ["O", "2a", 0.4021, 0.9356, 0.951], ["O", "2a", 0.4537, 0.916, 0.6428]], "relaxed_in": "r²SCAN+U (U = 2.5 eV on Fe, 1 eV on V and 2.7 eV on Mo)", "starting_structure": "a calculated one from the Materials Project"}, "ground_state": {"method": "r²SCAN+U", "program": "dft", "energy_above_hull_meV_per_atom": 16, "band_gap_eV": 2.71, "magnetic_order": "antiferromagnetic"}, "run_times": {"this_property": ["HSE06 single point with band energies (40 atoms, 20 k-points, bands at 7 k-points, spin-polarised): 1.7 min on 32 vCPUs (AMD EPYC)."]}}